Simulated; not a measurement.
{"formula": "ZrFe4B4", "space_group": "P4_2/nmc", "property": "altermagnetism and spin splitting", "method": {"name": "r²SCAN", "program": "The DFT code and BoltzTraP2 26.3.1", "known_error": "Its classing of a given order agreed with a second analysis for all 137 antiferromagnets in our tests, and r²SCAN overstated the largest splitting by 40% in the one metal that we set against photoemission (Yang et al., arXiv:2405.12575)."}, "notes": ["The remaining notes are on the crystal's structure and ground state.", "r²SCAN puts the magnetic metals Cr, Fe and Co too low in energy beside many of their compounds, so one that has been made can seem unstable, most of all where that element is among its competing phases."], "caution": "The crystal's structure or ground state is in some doubt; see the notes after the results.", "values": {"is_altermagnet": true, "largest_spin_moment_within_a_sphere_μB": 0.91, "wave_type": "d", "mean_splitting_in_the_top_1_eV_of_filled_states_eV": 0.035, "mean_splitting_in_the_bottom_1_eV_of_empty_states_eV": 0.058, "largest_splitting_in_those_filled_states_eV": 0.233, "largest_spin_polarisation_of_a_current_percent": 15, "is_clearly_below_other_sorts_of_order": false, "best_other_order_less_best_altermagnet_meV_per_magnetic_atom": 0.3}, "structure": {"origin_choice": 2, "cell": {"a": 4.964, "c": 6.815}, "sites": [["Zr", "2a", 0.75, 0.25, 0.75], ["Fe", "8g", 0.25, 0.5064, 0.6146], ["B", "8g", 0.25, 0.0743, 0.9077]], "relaxed_in": "r²SCAN", "starting_structure": "a calculated one from the Alexandria database"}, "ground_state": {"method": "r²SCAN", "program": "dft", "energy_above_hull_meV_per_atom": 210, "magnetic_order": "antiferromagnetic"}, "notes_on_the_results": {"notes": ["In the calculated order, spins are opposed in all of the Fe–Fe pairs at 2.42 Å and in half at 2.52 Å. The real crystal's pattern can be another.", "It is an altermagnet, of d-wave type. No translation or inversion takes one spin's atoms to the other's, but a twofold rotation does. So the two spins' bands are split, with a sign that changes across two surfaces through Γ. Of the orders that were searched, the best that isn't an altermagnet lies within 4 meV per Fe of it, which is too close to rank. The two oppose about the same shares of the near pairs of spins, so a list of orders by those shares may show them as one. An order that alternates from cell to cell is no altermagnet. For each of the 5 distinct ways to double the cell, the one that is most like this order was also run, with no atom moved from this order's own relaxed structure. The lowest of those, which alternates across the (001) planes, lies within 4 meV per Fe of it, which is too close to rank. Of the others, 1 couldn't be compared, since it turned into an altermagnet as the electrons converged. The energy that is given for the best other order counts the lowest of the doubled cells too.", "The splittings leave out spin–orbit coupling, and are between each band and the same band of the other spin at its k-point. A mean splitting is over a mesh of 1,009 k-points that is skewed to keep off the planes where symmetry allows no splitting. The largest splitting found in the top 1 eV of the filled states is 0.23 eV, between −0.49 and −0.25 eV from the Fermi level, at a point near k = (0.29, 0.22, 0.37). Bands are paired in order of energy, which understates a splitting where they cross. By BoltzTraP2, at 300 K and with one relaxation time for both spins, a current is polarised by up to 15%, one way along [3 −3 2] and the other way along [3 −3 −2]. Here k is in the reciprocal axes of the conventional cell.", "The remaining notes are on the crystal's structure and ground state.", "DFT often gives a metal weak moments that the real one lacks, so this one's may not be real.", "In its magnetic order, a distortion shifts atoms by up to 0.01 Å, which is averaged out in the structure that is given."]}, "run_times": {"this_property": ["r²SCAN single point with band energies (18 atoms, 500 k-points, bands at 504 k-points, spin-polarised): 58 s on 16 vCPUs (AMD EPYC).", "BoltzTraP2, band interpolation and Boltzmann transport for one spin (18 atoms, 10 bands, 337 irreducible k-points): 2 s on 16 vCPUs (AMD EPYC).", "r²SCAN single point, 8 runs (spin-polarised): from 22 s (18 atoms, 256 k-points) to 7.1 min (36 atoms, 128 k-points) on 16 vCPUs, summing to 22 min.", "Together these used 6.1 vCPU-hours."]}}